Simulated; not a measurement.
{"formula": "ErCl3", "space_group": "C2/m", "property": "relaxed structure and ground state", "method": {"name": "PBE", "program": "VASP 6.6.1", "in_general": "The crystal is relaxed with density functional theory in VASP, a plane-wave PAW code, using PBE, a GGA functional, with spin. DFT starts from a learned potential's guess (PET-MAD or PET-OMat) where that lies near the starting structure, and from the starting structure too where the guess goes far. A few collinear magnetic orders are tried wherever a moment survives, and the relaxation keeps the starting symmetry unless such an order lowers it. All this is at 0 K, for perfectly ordered crystals, without zero-point energy, spin–orbit coupling, a Hubbard U or long-range dispersion forces. VASP gives the energies, forces and stresses, and our own optimiser moves the atoms and the cell, with the stress corrected for the finite cutoff.", "caveats": ["Holding 4f in the core can leave false steps in formation energy against La and Lu, which keep it in the valence. We haven't measured them in PBE. A frozen 4f shell overstates the lanthanides' contraction. In our r²SCAN tests against measured cells, insulators' volumes were typically 2% too large with Pr or Nd and 1 to 2% too small with Dy to Tm, against 0.5% too large with Y, La or Lu.", "Our PAW files hold the 4f electrons of Er in the core, as those of a trivalent ion, so its 4f moments and levels are left out unless a method treats that shell by name."]}, "notes": ["Er is calculated as trivalent, with its 4f electrons held in the core, so their moment and levels are left out.", "Holding 4f in the core can leave false steps in formation energy against La and Lu, which keep it in the valence. We haven't measured them in PBE. A frozen 4f shell overstates the lanthanides' contraction. In our r²SCAN tests against measured cells, insulators' volumes were typically 2% too large with Pr or Nd and 1 to 2% too small with Dy to Tm, against 0.5% too large with Y, La or Lu."], "structure": {"cell": {"a": 6.903, "b": 11.947, "c": 7.196, "beta": 108.19}, "sites": [["Er", "4g", 0, 0.1666, 0], ["Cl", "4i", 0.1961, 0, 0.2182], ["Cl", "8j", 0.2422, 0.187, 0.7826]], "relaxed_in": "PBE", "starting_structure": "a measured one from the Crystallography Open Database", "before_relaxation": {"space_group": "C2/m", "cell": {"a": 6.804, "b": 11.746, "c": 6.319, "beta": 110.85}, "sites": [["Er", "4g", 0, 0.1662, 0], ["Cl", "4i", 0.2199, 0, 0.2475], ["Cl", "8j", 0.2411, 0.1776, 0.7537]]}}, "values": {"volume_Å3_per_atom": 35.24, "density_g_per_cm3": 3.22, "formation_energy_eV_per_atom": -2.335, "band_gap_eV": 5.23, "least_direct_gap_eV": 5.27, "magnetic_order_without_4f_moments": "none"}, "measured": ["Measured at an unlisted temperature: a = 6.804 Å, b = 11.746 Å, c = 6.319 Å and β = 110.85° (European Physical Journal B, 2000; COD 6000034). The relaxed volume is 19.5% larger. In the measured cell, the relaxed fractional coordinates put every atom within 0.22 Å of its measured place."], "notes_on_the_results": {"notes": ["Relaxed ErCl₃: space group C2/m, 8 atoms in the primitive cell, 35.24 Å³ per atom, 3.22 g/cm³", "Neighbours: Er has 6 Cl at 2.63 Å [ErCl₆ octahedron, angles 82 to 97°]. Cl1 has 2 Er at 2.63 Å (98° apart). Cl2 has 2 Er at 2.63 Å (98° apart). The shortest Er–Er distance is 3.98 Å.", "The strongest bonds, judged by their lengths, form layers, and the shortest contact between those is Cl–Cl at 4.37 Å.", "DFT ends in this structure both from the starting structure and from a learned potential's guess.", "Formation energy: −2.335 eV per atom, from hcp Er (space group P6_3/mmc) and Cl₂ molecules.", "Magnetism: no moments survive from a start with parallel spins. Er's 4f moment is left out, since its 4f electrons are held in the core.", "Band gap (PBE): 5.23 eV, indirect, from a point near k = (0, 0.5, 0) to the zone-boundary point k = (0, 1, 0). At their nearest, the two edges' k-points lie 0.26 Å⁻¹ apart. The least direct gap is 5.27 eV, at the zone-boundary point k = (0, 1, 0). Here k is in the reciprocal axes of the conventional cell."]}, "run_times": {"this_calculation": ["VASP, PBE single point, 2 runs (8 atoms, 3×3×3 k-mesh, spin-polarised, light settings): 23 to 36 s each on 16 vCPUs (AMD EPYC).", "The learned potential PET-OMat, finite-difference Hessian to precondition DFT's relaxation, 4 runs (8 atoms): 8 to 12 s each on 4 vCPUs (AMD EPYC), summing to 40 s.", "VASP, PBE relaxation, 4 runs (8 atoms): from 52 s (16 k-points, 3 steps) to 2.6 min (20 k-points, 10 steps) on 16 vCPUs (AMD EPYC), summing to 6.0 min.", "VASP, PBE single point with band energies (8 atoms, 32 k-points, bands at 120 k-points): 96 s on 16 vCPUs (AMD EPYC).", "Together these used 2.3 vCPU-hours."]}}